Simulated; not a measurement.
{"formula": "GaAl3N4", "space_group": "Pm", "property": "self-trapping of a carrier as a small polaron", "of": {"carrier": "electron"}, "method": {"name": "r²SCAN supercell at one k-point, searched from several distortions in PBEsol, with the carrier's self-interaction avoided by taking its energy from an orbital of the distorted, neutral cell and its forces from a run with a twentieth of it, and corrected for the cell's size", "program": "VASP 6.6.1, with our DFT code for the permittivities, and pydefect 0.10.1 for the correction", "known_error": "In 34 cases in oxides and halides, of which only three were free holes, it agreed with measurement on whether a carrier traps itself."}, "notes": ["A starting distortion around a single atom was calculated for Ga and Al, and for no other element.", "Only a few of the crystal's bonds and sites were distorted, so a trap elsewhere isn't ruled out.", "The remaining notes are on the crystal's structure and ground state.", "The gap in r²SCAN is typically 20 to 30% too narrow, by our tests."], "caution": "Some of these results are doubtful; see the notes after them.", "values": {"trapping_energy_eV": 0.0}, "structure": {"cell": {"a": 5.038, "b": 3.125, "c": 5.411, "beta": 90.04}, "sites": [["Ga", "1a", 0, 0, 0], ["Al", "1a", 0.4985, 0, 0.3346], ["Al", "1b", 0.4988, 0.5, 0.8313], ["Al", "1b", 0.9992, 0.5, 0.4989], ["N", "1a", 0.3888, 0, 0.9999], ["N", "1a", 0.8761, 0, 0.3403], ["N", "1b", 0.3768, 0.5, 0.4991], ["N", "1b", 0.8741, 0.5, 0.8255]], "relaxed_in": "r²SCAN", "starting_structure": "a calculated one from the Materials Project"}, "ground_state": {"method": "r²SCAN", "program": "our DFT code", "energy_above_hull_meV_per_atom": 4, "magnetic_order": "none"}, "notes_on_the_results": {"notes": ["The supercell has 64 atoms, and its images lie 9.7 Å apart. In that cell, at one mean-value k-point, away from Γ, VASP relaxed five starting distortions with PBEsol, in which none bound the electron, and then the likeliest that hadn't stayed localised with r²SCAN. In r²SCAN, at that k-point, the undistorted cell's lowest empty orbital is 60% on N, 32% on Ga and 8% on Al, counting only what lies within spheres about the atoms, which would miss much of it if it is s-like.", "No self-trapped electron was found. Held on and around one Ga (one with 4 N neighbours), it costs 0.7 eV more than a free one in PBEsol. From the likeliest other starting structure it spread too far to count as localised in both functionals, even when the forces that it exerts on the atoms were artificially increased. So the trapping energy is given as 0. A large polaron, wider than the cell, isn't ruled out.", "Another form of this crystal is 3 meV per atom lower, so this one may be unstable to a distortion that this supercell can't hold."]}, "run_times": {"this_property": ["Our DFT code, r²SCAN single point (8 atoms, 108 k-points): 5 s on 4 vCPUs (AMD EPYC 9R45).", "Our DFT code, r²SCAN DFPT Γ-point phonons, permittivity and Born charges with their ground state (8 atoms, 108 k-points, further k-points of its own for the field's response): 11 s on 16 vCPUs (Intel Xeon).", "pydefect, finite-size charge corrections, 2 runs: 2 s each on 4 vCPUs (Intel Xeon)."]}}